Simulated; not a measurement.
{"formula": "Rb4P2S6·6H2O", "space_group": "P2_1/c", "property": "elastic stiffness", "method": {"name": "r²SCAN, from the stresses under strains of about 1% with the atoms relaxed, at 0 K", "program": "dft", "known_error": "In our tests of r²SCAN on semiconductors and insulators without moments, the bulk modulus was typically 6% from the measured one (167 crystals), and the shear modulus 4%, mostly too high (57)."}, "notes": ["The constants are the independent ones, in Voigt's notation, with x along a and y in the plane of a and b.", "The first three moduli are a polycrystal's, as Hill's means of Reuss's and Voigt's bounds, and they give the sound speeds and the Debye temperature. The hydrostatic bulk modulus is a single crystal's, in the limit of zero pressure. The minimum conductivity is Cahill's estimate of what vibrations alone would carry in the same solid fully disordered, at high temperature, and isn't the crystal's.", "An elastically stable crystal can still have unstable vibrations.", "The remaining notes are on the crystal's structure and ground state.", "The gap in r²SCAN is typically 20 to 30% too narrow, by our tests."], "structure": {"cell": {"a": 9.101, "b": 12.833, "c": 9.164, "beta": 114.94}, "sites": [["Rb", "4e", 0.1077, 0.1881, 0.1766], ["Rb", "4e", 0.3516, 0.6343, 0.8984], ["H", "4e", 0.2214, 0.5507, 0.4722], ["H", "4e", 0.3734, 0.6238, 0.5455], ["H", "4e", 0.3956, 0.0304, 0.1647], ["H", "4e", 0.3796, 0.1553, 0.8321], ["H", "4e", 0.4121, 0.158, 0.0141], ["H", "4e", 0.4565, 0.605, 0.2532], ["P", "4e", 0.1127, 0.5007, 0.1179], ["O", "4e", 0.2951, 0.5848, 0.5718], ["O", "4e", 0.4253, 0.1023, 0.2036], ["O", "4e", 0.4432, 0.1904, 0.9345], ["S", "4e", 0.0466, 0.0585, 0.7867], ["S", "4e", 0.1819, 0.652, 0.1584], ["S", "4e", 0.2728, 0.0914, 0.5773]], "relaxed_in": "r²SCAN", "starting_structure": "a calculated one from the Materials Project"}, "values": {"bulk_modulus_GPa": 17.2, "shear_modulus_GPa": 9.1, "young_modulus_GPa": 23.1, "poisson_ratio": 0.28, "elastically_stable": true, "elastic_constants_GPa": {"C11": 34.7, "C12": 11.0, "C13": 11.6, "C22": 27.1, "C23": 9.5, "C33": 29.8, "C44": 8.7, "C55": 8.5, "C66": 8.8, "C15": -0.5, "C25": -0.2, "C35": 1.3, "C46": 1.4}, "density_g_per_cm3": 2.41, "hydrostatic_bulk_modulus_GPa": 17.1, "bulk_modulus_bounds_GPa": [17.1, 17.3], "shear_modulus_bounds_GPa": [9.0, 9.2], "universal_anisotropy_index": 0.13, "bulk_over_shear_modulus": 1.9, "young_moduli_along_x_y_z_GPa": [27.9, 22.3, 24.2], "linear_compressibilities_along_x_y_z_per_TPa": [14.4, 23.9, 20.4], "longitudinal_sound_speed_km_per_s": 3.48, "transverse_sound_speed_km_per_s": 1.94, "mean_sound_speed_km_per_s": 2.16, "debye_temperature_K": 254, "minimum_lattice_thermal_conductivity_W_per_m_K": 0.64}, "ground_state": {"method": "r²SCAN", "program": "dft", "energy_above_hull_meV_per_atom": 6, "magnetic_order": "none"}, "run_times": {"this_property": ["r²SCAN relaxation in a fixed cell for the elastic constants, 9 runs (60 atoms, 24 k-points): from 47 s (7 steps) to 91 s (6 steps) on 16 vCPUs (AMD EPYC), summing to 9.0 min."]}}